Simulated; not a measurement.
{"formula": "C7H10BrNO4S", "space_group": "P-1", "property": "refractive index and optical absorption", "method": {"name": "r²SCAN+rVV10 by independent particles, moved to HSE06's gap, without excitons, local fields, phonons or spin–orbit coupling", "program": "dft", "known_error": "In our tests on three crystals of molecules or rare-gas atoms the refractive index was 6 to 9% too high, partly because their relaxed cells are denser than the measured ones."}, "notes": ["Local fields, which are strong in a molecule or a molecular ion, would lower the index most along its bonds, and can halve the birefringence, though they hardly changed a carbonate's.", "The onsets rest on HSE06's gap, which is too narrow in such crystals, and leave out excitons, which lower a real edge and so take back much of that error, or reverse it. In our two tests, that gap lay 0.3 and 0.4 eV above the measured edge of absorption.", "Coordinates of k are in the reciprocal axes of the conventional cell.", "The remaining notes are on the crystal's structure and ground state.", "In a crystal of molecules, the gap in r²SCAN+rVV10 was typically 35 to 45% narrower than by G₀W₀ in our tests."], "values": {"refractive_index_at_long_wavelengths": 1.71, "electronic_permittivity": 2.93, "refractive_index_at_589_nm": 1.74, "refractive_index_at_589_nm_by_polarisation": {"at 45° from a": 1.56, "at 22° from b": 1.79, "at 39° from c": 1.87}, "birefringence_at_long_wavelengths": 0.279, "birefringence_at_589_nm": 0.311, "abbe_number": 31, "onset_of_direct_absorption_at_1_per_μm_eV": 5.21, "onset_above_band_gap_eV": 0.24, "onset_of_direct_absorption_at_10_per_μm_eV": 5.25, "direct_absorption_at_589_nm_per_μm": 0, "efficiency_of_an_ideal_solar_cell_0.5_μm_thick_by_direct_absorption_percent": 0.0}, "structure": {"cell": {"a": 4.88, "b": 6.317, "c": 16.179, "alpha": 97.51, "beta": 94.95, "gamma": 100.74}, "sites": [["C", "2i", 0.0244, 0.1188, 0.362], ["C", "2i", 0.0523, 0.9145, 0.3224], ["C", "2i", 0.1146, 0.166, 0.7537], ["C", "2i", 0.1604, 0.7629, 0.6707], ["C", "2i", 0.2502, 0.7864, 0.3579], ["C", "2i", 0.295, 0.046, 0.7874], ["C", "2i", 0.3229, 0.8457, 0.747], ["H", "2i", 0.0966, 0.3223, 0.7874], ["H", "2i", 0.1774, 0.6071, 0.637], ["H", "2i", 0.1893, 0.739, 0.4175], ["H", "2i", 0.2491, 0.5814, 0.9636], ["H", "2i", 0.2527, 0.64, 0.3143], ["H", "2i", 0.3229, 0.1558, 0.9146], ["H", "2i", 0.4665, 0.7546, 0.774], ["H", "2i", 0.4629, 0.884, 0.3714], ["H", "2i", 0.4127, 0.9658, 0.1131], ["H", "2i", 0.421, 0.7135, 0.1333], ["O", "2i", 0.1243, 0.0808, 0.0937], ["O", "2i", 0.2202, 0.7144, 0.9392], ["O", "2i", 0.2232, 0.3501, 0.9995], ["O", "2i", 0.2185, 0.4688, 0.1477], ["N", "2i", 0.4544, 0.1343, 0.8688], ["S", "2i", 0.1064, 0.2974, 0.0769], ["Br", "2i", 0.2536, 0.2452, 0.464]], "relaxed_in": "r²SCAN+rVV10", "starting_structure": "a measured one from the Crystallography Open Database"}, "ground_state": {"method": "r²SCAN+rVV10", "program": "dft", "energy_above_hull_meV_per_atom": 186, "magnetic_order": "none"}, "notes_on_the_results": {"notes": ["Every transition is moved up by 0.83 eV, which makes the least direct gap 5.21 eV, as in HSE06. The band gap in HSE06 is 4.97 eV, and without phonons nothing is absorbed between the two.", "The transition across r²SCAN+rVV10's least direct gap, at the zone-boundary point k = (0.5, −0.5, 0), is allowed: its Kane energy 2|p|²/m is 1.09 eV, as a mean over polarisations. That is summed over the 2 transitions within about 0.03 eV of the lowest.", "Some polarisation reaches 1 per μm at 5.21 eV, and at 5.37 eV all of them do, a spread of 0.16 eV. The first polarisation lies at 30° from a and the last at 50° from b, 86° apart.", "Up to 12 eV, the mean ε₂, smoothed by 0.1 eV, has 5 peaks, of which the lowest in energy and the most prominent are 4.2 at 5.5 eV, 4.4 at 6.0 eV, 2.0 at 9.3 eV and 2.8 at 10.8 eV.", "The remaining notes are on the crystal's structure and ground state.", "Its volume ends 5% smaller than in the measured structure from which it began. The calculation leaves out thermal and zero-point expansion."]}, "run_times": {"this_property": ["HSE06 single point with band energies (48 atoms, 12 k-points, bands at 6 k-points): 43 s on 16 vCPUs (Intel Xeon).", "r²SCAN+rVV10 single point with independent-particle optics (48 atoms, 36 k-points, 197 bands, k·p interpolation between the k-points): 69 s on 16 vCPUs (Intel Xeon).", "r²SCAN+rVV10 single point with independent-particle optics (48 atoms, 36 k-points, 1 k-point for the optics, 73 empty bands): 26 s on 16 vCPUs (Intel Xeon).", "Together these used 37 vCPU-minutes."]}}